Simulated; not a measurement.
{"formula": "BaNb8O14", "space_group": "Pbam", "property": "phonon spectrum", "method": {"name": "harmonic phonons by finite displacements in r²SCAN", "program": "The DFT code for the forces and phonopy 4.13 for the interpolation, with our own scripts for the force constants and sums", "known_error": "In our tests of r²SCAN on insulators without moments, the highest optical frequency at Γ, without any longitudinal shift, was typically 1.3% from the measured one (91 crystals) and the entropy at 298 K 1.2% (62), with nine in ten within about 6 and 4%, but one soft polar mode was 30% too low."}, "notes": ["The force constants are from frozen waves at 8 distinct wavevectors, on a superlattice that is at least 11 Å across.", "The LO–TO splitting is from Born charges and ε∞ found by perturbation theory with r²SCAN.", "The optical frequencies at Γ are without the shift of the longitudinal modes.", "The sums over the modes are given whether or not the crystal survives to each temperature, and leave out anharmonicity and thermal expansion.", "An instability between the calculated wavevectors could be missed, as could a weak one to a uniform strain.", "The Debye temperature is that of a Debye spectrum with the same mean frequency, and can lie far from the usual one, which rests on the sound waves.", "The dispersion's lines are in the reciprocal axes of the conventional cell, and run from Γ up to the wave that doubles the primitive cell. A point with * is interpolated, which is least sure for the lowest branches, and can make a real mode imaginary. At ζ = 0 the longitudinal modes have their shift for that direction. Only the lowest and the highest modes are listed, and … stands for the rest.", "Wavevectors q are in the reciprocal axes of the conventional cell."], "caution": "The crystal's structure or ground state is in some doubt; see the notes after the results.", "structure": {"cell": {"a": 9.379, "b": 10.283, "c": 5.956}, "sites": [["Ba", "2a", 0, 0, 0], ["Nb", "4g", 0.119, 0.3351, 0], ["Nb", "4h", 0.1185, 0.8368, 0.5], ["Nb", "8i", 0.1238, 0.5763, 0.2311], ["O", "2b", 0, 0, 0.5], ["O", "2d", 0, 0.5, 0.5], ["O", "4g", 0.2431, 0.1554, 0], ["O", "4h", 0.2305, 0.6789, 0.5], ["O", "8i", 0.0063, 0.7534, 0.2477], ["O", "8i", 0.2435, 0.9127, 0.2508]], "relaxed_in": "r²SCAN", "starting_structure": "a calculated one from the Materials Project"}, "values": {"has_imaginary_modes": false, "highest_frequency_cm-1": 745, "optical_frequencies_at_gamma_cm-1": [79, 92, 93, 97, 101, 110, 112, 121, 130, 131, 136, 139, 141, 145, 150, 150, 153, 161, 161, 167, 170, 185, 187, 200, 200, 204, 210, 212, 213, 219, 228, 233, 236, 238, 239, 245, 251, 254, 254, 257, 259, 262, 262, 268, 268, 273, 273, 274, 276, 277, 282, 283, 285, 288, 293, 296, 298, 302, 304, 305, 307, 308, 311, 314, 316, 318, 319, 320, 322, 330, 332, 340, 352, 353, 358, 362, 362, 374, 374, 375, 391, 395, 407, 411, 413, 415, 419, 423, 426, 429, 432, 433, 438, 440, 446, 448, 450, 454, 457, 461, 470, 476, 477, 480, 482, 491, 505, 505, 508, 511, 515, 515, 519, 522, 533, 541, 545, 563, 566, 570, 571, 582, 585, 591, 593, 595, 597, 620, 623, 634, 677, 712, 720, 730, 731], "highest_longitudinal_frequency_at_gamma_cm-1": 745, "frequencies_at_zone_boundary_cm-1": {"q = (0, 1/2, 0)": [63, 63, 68, 68, 95, 95, 96, 96, 109, 109, 112, 112, 125, 125, 138, 138, 157, 157, 159, 159, 165, 165, 175, 175, 177, 177, 201, 201, 201, 201, 228, 228, 228, 228, 234, 234, 240, 240, 243, 243, 248, 248, 258, 258, 261, 261, 268, 268, 275, 275, 278, 278, 280, 280, 285, 285, 291, 291, 295, 295, 305, 305, 306, 306, 309, 309, 315, 315, 321, 321, 327, 327, 339, 339, 350, 350, 362, 362, 369, 369, 374, 374, 386, 386, 407, 407, 414, 414, 417, 417, 423, 423, 439, 439, 441, 441, 442, 442, 449, 449, 458, 458, 468, 468, 471, 471, 487, 487, 492, 492, 511, 511, 513, 513, 516, 516, 539, 539, 540, 540, 568, 568, 569, 569, 589, 589, 593, 593, 600, 600, 627, 627, 675, 675, 716, 716, 737, 737], "q = (1/2, 0, 0)": [70, 70, 70, 70, 90, 90, 98, 98, 104, 104, 110, 110, 134, 134, 134, 134, 147, 147, 152, 152, 162, 162, 175, 175, 176, 176, 191, 191, 201, 201, 226, 226, 231, 231, 240, 240, 246, 246, 247, 247, 249, 249, 260, 260, 261, 261, 267, 267, 276, 276, 276, 276, 282, 282, 284, 284, 289, 289, 299, 299, 305, 305, 308, 308, 308, 308, 313, 313, 320, 320, 327, 327, 336, 336, 346, 346, 353, 353, 365, 365, 371, 371, 383, 383, 399, 399, 414, 414, 415, 415, 421, 421, 431, 431, 445, 445, 445, 445, 451, 451, 456, 456, 467, 467, 480, 480, 484, 484, 503, 503, 512, 512, 512, 512, 517, 517, 539, 539, 540, 540, 568, 568, 569, 569, 586, 586, 593, 593, 596, 596, 626, 626, 685, 685, 711, 711, 741, 741], "q = (1/2, 1/2, 0)": [72, 72, 79, 79, 87, 87, 88, 88, 101, 101, 115, 115, 132, 132, 151, 151, 158, 158, 160, 160, 168, 168, 169, 169, 171, 171, 183, 183, 206, 206, 218, 218, 227, 227, 233, 233, 245, 245, 250, 250, 255, 255, 258, 258, 263, 263, 265, 265, 272, 272, 278, 278, 283, 283, 285, 285, 288, 288, 297, 297, 304, 304, 309, 309, 310, 310, 312, 312, 317, 317, 324, 324, 336, 336, 347, 347, 365, 365, 366, 366, 371, 371, 385, 385, 403, 403, 413, 413, 419, 419, 419, 419, 438, 438, 439, 439, 445, 445, 450, 450, 457, 457, 476, 476, 478, 478, 485, 485, 502, 502, 513, 513, 516, 516, 519, 519, 529, 529, 539, 539, 568, 568, 569, 569, 583, 583, 593, 593, 605, 605, 626, 626, 685, 685, 701, 701, 743, 743], "q = (0, 1/2, 1/2)": [86, 86, 92, 92, 94, 94, 110, 110, 125, 125, 125, 125, 132, 132, 136, 136, 140, 140, 153, 153, 155, 155, 179, 179, 199, 199, 206, 206, 213, 213, 227, 227, 242, 242, 242, 242, 245, 245, 250, 250, 251, 251, 258, 258, 260, 260, 269, 269, 270, 270, 275, 275, 280, 280, 280, 280, 286, 286, 291, 291, 297, 297, 306, 306, 310, 310, 320, 320, 323, 323, 327, 327, 328, 328, 352, 352, 369, 369, 371, 371, 386, 386, 389, 389, 391, 391, 400, 400, 415, 415, 419, 419, 423, 423, 426, 426, 440, 440, 440, 440, 462, 462, 468, 468, 478, 478, 485, 485, 497, 497, 498, 498, 526, 526, 528, 528, 530, 530, 541, 541, 552, 552, 577, 577, 579, 579, 593, 593, 603, 603, 631, 631, 690, 690, 708, 708, 723, 723], "q = (1/2, 1/2, 1/2)": [87, 87, 92, 92, 102, 102, 115, 115, 120, 120, 128, 128, 128, 128, 133, 133, 137, 137, 154, 154, 157, 157, 188, 188, 197, 197, 206, 206, 213, 213, 217, 217, 239, 239, 242, 242, 251, 251, 251, 251, 253, 253, 254, 254, 260, 260, 263, 263, 264, 264, 282, 282, 282, 282, 288, 288, 289, 289, 290, 290, 292, 292, 305, 305, 309, 309, 320, 320, 324, 324, 325, 325, 328, 328, 359, 359, 367, 367, 370, 370, 384, 384, 388, 388, 391, 391, 399, 399, 415, 415, 422, 422, 428, 428, 428, 428, 432, 432, 439, 439, 469, 469, 470, 470, 477, 477, 485, 485, 494, 494, 498, 498, 523, 523, 526, 526, 527, 527, 539, 539, 553, 553, 570, 570, 582, 582, 588, 588, 615, 615, 624, 624, 694, 694, 709, 709, 721, 721], "q = (0, 0, 1/2)": [87, 87, 89, 92, 95, 95, 96, 109, 113, 117, 126, 127, 128, 132, 133, 146, 148, 149, 154, 155, 157, 166, 173, 183, 195, 199, 204, 215, 218, 221, 221, 224, 224, 226, 230, 243, 247, 248, 250, 251, 251, 254, 255, 255, 256, 257, 259, 267, 267, 270, 275, 278, 278, 285, 286, 287, 288, 289, 293, 294, 299, 304, 305, 305, 306, 308, 311, 314, 323, 328, 331, 331, 336, 339, 342, 353, 360, 365, 372, 378, 384, 384, 386, 386, 390, 393, 402, 403, 404, 411, 416, 421, 425, 427, 431, 433, 434, 436, 445, 447, 457, 460, 472, 473, 477, 477, 477, 482, 498, 500, 501, 503, 516, 523, 526, 528, 530, 536, 538, 547, 555, 562, 563, 574, 578, 580, 590, 594, 604, 616, 621, 638, 685, 693, 700, 715, 720, 728], "q = (1/2, 0, 1/2)": [87, 87, 93, 93, 99, 99, 100, 100, 122, 122, 122, 122, 128, 128, 137, 137, 146, 146, 157, 157, 159, 159, 185, 185, 195, 195, 202, 202, 215, 215, 226, 226, 230, 230, 239, 239, 248, 248, 251, 251, 252, 252, 257, 257, 260, 260, 264, 264, 265, 265, 277, 277, 281, 281, 288, 288, 291, 291, 293, 293, 296, 296, 300, 300, 310, 310, 317, 317, 324, 324, 329, 329, 336, 336, 348, 348, 368, 368, 372, 372, 383, 383, 384, 384, 391, 391, 400, 400, 413, 413, 422, 422, 423, 423, 427, 427, 438, 438, 443, 443, 463, 463, 476, 476, 482, 482, 487, 487, 488, 488, 498, 498, 520, 520, 528, 528, 531, 531, 538, 538, 550, 550, 573, 573, 584, 584, 587, 587, 606, 606, 631, 631, 692, 692, 709, 709, 722, 722]}, "dispersion_cm-1": {"(ζ, 0, 0)": {"ζ = 0": [0, 0, 0, 79, 92, 93, 97, 101, 110, 112, 121, 130, 131, 136, 139, 141, 145, "…", 686, 712, 720, 731, 745], "ζ = 1/4*": [38, 39, 55, 79, 88, 91, 99, 102, 103, 108, 115, 130, 131, 131, 139, "…", 686, 711, 716, 736, 744], "ζ = 1/2": [70, 70, 70, 70, 90, 90, 98, 98, 104, 104, 110, 110, 134, 134, 134, 134, 147, 147, 152, 152, 162, 162, 175, 175, 176, 176, 191, 191, 201, 201, "…", 596, 596, 626, 626, 685, 685, 711, 711, 741, 741]}, "(0, ζ, 0)": {"ζ = 0": [0, 0, 0, 79, 92, 93, 97, 102, 110, 112, 121, 130, 131, 137, 139, 141, 145, "…", 677, 712, 730, 731, 737], "ζ = 1/4*": [35, 35, 59, 77, 90, 93, 94, 102, 103, 110, 117, 119, 121, 134, 140, "…", 677, 713, 724, 735, 737], "ζ = 1/2": [63, 63, 68, 68, 95, 95, 96, 96, 109, 109, 112, 112, 125, 125, 138, 138, 157, 157, 159, 159, 165, 165, 175, 175, 177, 177, 201, 201, 201, 201, "…", 600, 600, 627, 627, 675, 675, 716, 716, 737, 737]}, "(0, 0, ζ)": {"ζ = 0": [0, 0, 0, 79, 92, 97, 101, 102, 110, 112, 121, 130, 131, 136, 139, 141, 145, "…", 677, 712, 720, 730, 731], "ζ = 1/4*": [58, 59, 86, 91, 91, 96, 101, 105, 115, 120, 124, 124, 124, 128, 140, "…", 688, 707, 721, 725, 725], "ζ = 1/2": [87, 87, 89, 92, 95, 95, 96, 109, 113, 117, 126, 127, 128, 132, 133, 146, "…", 693, 700, 715, 720, 728]}}, "density_of_states": {"bin_width_cm-1": 40, "percent_of_modes": [0, 1, 7, 7, 5, 6, 12, 12, 7, 6, 8, 6, 6, 5, 5, 3, 0, 3, 1]}, "mean_frequency_cm-1": 350, "mean_frequency_by_element_cm-1": {"Ba": 103, "Nb": 242, "O": 429}, "debye_temperature_of_the_mean_frequency_K": 671, "widest_gap_cm-1": 26, "branch_groups": [{"branches": 132, "range_cm-1": [0, 638], "kinetic_energy_percent": {"O": 59, "Nb": 36}}, {"branches": 6, "range_cm-1": [664, 745], "kinetic_energy_percent": {"O": 96}}], "zero_point_energy_meV_per_atom": 65.0, "vibrational_free_energy_meV_per_atom": {"50 K": 65, "100 K": 64, "200 K": 56, "298 K": 41, "600 K": -42, "1000 K": -208}, "vibrational_entropy_J_per_K_mol_atoms": {"50 K": 0.8, "100 K": 3.7, "200 K": 11.4, "298 K": 18.3, "600 K": 33.5, "1000 K": 45.7}, "isochoric_heat_capacity_J_per_K_mol_atoms": {"50 K": 2.1, "100 K": 7.0, "200 K": 15.3, "298 K": 19.4, "600 K": 23.3, "1000 K": 24.3}, "isochoric_specific_heat_at_298_K_J_per_g_K": 0.404, "mean_on_site_force_constant_N_per_m": {"Ba": 98, "Nb": 384, "O": 192}, "rms_displacement_along_one_axis_at_298_K_Å": {"Ba": 0.078, "Nb": 0.053, "O": 0.071}, "rms_displacement_along_one_axis_at_0_K_Å": {"Ba": 0.036, "Nb": 0.03, "O": 0.053}, "rms_displacement_by_axis_at_298_K_Å": {"Ba": {"a": 0.074, "b": 0.078, "c": 0.082}, "Nb": {"a": 0.055, "b": 0.052, "c": 0.051}, "O": {"a": 0.071, "b": 0.069, "c": 0.071}}}, "ground_state": {"method": "r²SCAN", "program": "dft", "energy_above_hull_meV_per_atom": 0, "magnetic_order": "none"}, "notes_on_the_results": {"notes": ["The zone's boundary is listed only where a wave doubles the cell. The softest mode there has 53% of its kinetic energy on Nb, 35% on Ba and 12% on O, and moves the atoms mostly along c. Ba moves furthest.", "The remaining notes are on the crystal's structure and ground state.", "In r²SCAN, a gap as narrow as this crystal's is often half the real one, or less."]}, "run_times": {"this_property": ["r²SCAN single point, 181 runs: from 42 s (46 atoms, 96 k-points) to 5.0 min (92 atoms, 48 k-points) on 16 vCPUs (AMD EPYC), summing to 7.8 h.", "r²SCAN DFPT permittivity and Born charges with their ground state (46 atoms, 72 k-points, further k-points of its own for the field's response): 7.8 min on 16 vCPUs (AMD EPYC).", "phonopy, phonon spectrum and thermal properties from given force constants (46 atoms): 32 s on 4 vCPUs (Intel Xeon).", "phonopy, phonon density of states from given force constants (46 atoms): 4 s on 4 vCPUs (Intel Xeon).", "phonopy, phonon dispersion from given force constants (46 atoms): 4 s on 4 vCPUs (Intel Xeon).", "Together these used 127 vCPU-hours."]}}